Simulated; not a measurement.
{"formula": "CuCl", "space_group": "F-43m", "property": "the elastic constants, and the bulk, shear and Young's moduli", "method": {"name": "small strains, starting from the crystal as relaxed in vdW-DF-cx", "program": "VASP 6.6.1", "run_in": "vdW-DF-cx", "as_run": ["VASP strained the relaxed crystal, in vdW-DF-cx."], "in_general": "The cell is strained slightly along each independent direction, its atoms are relaxed, and the elastic constants are read from the stresses, in the ground state's own method and magnetic order. The moduli are Hill's means for a dense polycrystal at 0 K. They say how a perfect crystal gives at first, and nothing of when it yields or breaks. Our DFT code, VASP or ABINIT gives the forces and stresses, and our own scripts fit the constants to them. Outside our DFT code they also relax the atoms, and they correct VASP's stress for its cutoff."}, "notes": ["VASP strained the relaxed crystal, in vdW-DF-cx."], "structure": {"cell": {"a": 5.326}, "sites": [["Cu", "4a", 0, 0, 0], ["Cl", "4c", 0.25, 0.25, 0.25]], "relaxed_in": "vdW-DF-cx", "starting_structure": "a measured one from the Crystallography Open Database"}, "values": {"bulk_modulus_in_GPa": 59, "shear_modulus_in_GPa": 8, "Young's_modulus_in_GPa": 22}, "notes_on_the_results": {"notes": ["Elastic constants in GPa (atoms relaxed under strains of about 1%): C₁₁ = 65.8, C₁₂ = 56.2, C₄₄ = 10.5.", "A polycrystal, by Hill's mean: bulk modulus 59.4 GPa, shear modulus 7.7 GPa, Young's modulus 22.1 GPa, Poisson's ratio 0.44."]}, "run_times": {"this_calculation": ["The learned potential PET-OMat, finite-difference Hessian to precondition DFT's relaxation, 2 runs (2 atoms): 9 to 10 s each on 4 vCPUs (AMD EPYC).", "VASP, vdW-DF-cx relaxation in a fixed cell for the elastic constants, 2 runs (2 atoms, 11×11×11 k-mesh, 2 steps): 37 to 58 s each on 16 vCPUs (AMD EPYC).", "Together these used 27 vCPU-minutes."]}}